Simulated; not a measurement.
{"formula": "MgZrIrPt", "space_group": "I-4m2", "property": "electric field gradients and quadrupole couplings", "method": {"name": "r²SCAN", "program": "dft", "known_error": "These runs use's own PAW data, which differ from the ground state's."}, "notes": ["The gradients are for atoms at rest. Vzz is the tensor's principal value of largest size. A coupling is the size of eQVzz/h, for the isotope's tabulated quadrupole moment Q (Stone, IAEA, INDC(NDS)-0833, 2021).", "Spin–orbit coupling is left out, which can move the gradients at and beside Ir and Pt. In our tests it moved some heavy elements' by next to nothing, and Bi's in Bi₂Se₃ by over half.", "We haven't compared a gradient at Pt with measurement, so the known error doesn't cover it."], "caution": "Some of these results are doubtful; see the notes after them.", "structure": {"cell": {"a": 4.306, "c": 7.179}, "sites": [["Mg", "2a", 0, 0, 0], ["Zr", "2b", 0, 0, 0.5], ["Ir", "2c", 0, 0.5, 0.25], ["Pt", "2d", 0, 0.5, 0.75]], "relaxed_in": "r²SCAN", "starting_structure": "a calculated one from the Alexandria database"}, "values": {"sites": {"Mg": {"Vzz_1e21_V_per_m2": -0.15, "asymmetry": 0.0, "isotope": "25Mg", "quadrupole_coupling_size_MHz": 0.701, "highest_NQR_line_MHz": 0.21}, "Zr": {"Vzz_1e21_V_per_m2": -1.99, "asymmetry": 0.0, "isotope": "91Zr", "quadrupole_coupling_size_MHz": 8.49, "highest_NQR_line_MHz": 2.55}, "Ir": {"Vzz_1e21_V_per_m2": 3.74, "asymmetry": 0.0, "Vzz_axis": "along c", "isotope": "191Ir", "quadrupole_coupling_size_MHz": 73.8, "highest_NQR_line_MHz": 36.9}, "Pt": {"Vzz_1e21_V_per_m2": 7.1, "asymmetry": 0.0}}}, "ground_state": {"method": "r²SCAN", "program": "dft", "energy_above_hull_meV_per_atom": 30, "magnetic_order": "none"}, "notes_on_the_results": {"notes": ["By Löwdin's projections in the DFT code, Ir's d orbitals hold 8.25 electrons, and dxy + dx²−y² − (dxz + dyz)/2 − dz² is −0.09, with z along the axis of Vzz. These counts move charge from anions to cations, so they compare only between sites with like neighbours, and to about 0.03 electron. A positive imbalance makes Vzz more positive, but uneven p orbitals, which aren't counted, often outweigh it.", "The gradient at Pt is what is left of large parts that cancel.", "The gradient at Ir is less sure than the known error says.", "At Mg, Zr and Pt, a coarser mesh of k-points may change the gradient by up to a quarter, or by 0.04 × 10²¹ V/m² where it is small."]}, "run_times": {"this_property": ["r²SCAN single point with electric field gradients (4 atoms, 16,000 k-points): 3.0 min on 4 vCPUs (Intel Xeon).", "r²SCAN single point with electric field gradients on a coarser k-mesh as a check (4 atoms, 19×19×19 k-mesh): 35 s on 4 vCPUs (Intel Xeon).", "r²SCAN single point (4 atoms, 3,456 k-points): 35 s on 4 vCPUs (AMD EPYC).", "Together these used 17 vCPU-minutes."]}}